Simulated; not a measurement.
{"material": "amorphous Ti₄₃Sr₂₃Mg₂₀Hf₁₄ oxide", "family": "amorphous high-κ oxides", "design": {"base": "Ti", "second": "Sr", "second_percent": 23, "third": "Hf", "third_percent": 14, "fourth": "Mg", "fourth_percent": 20, "nitrogen": 0}, "nominal_atomic_percent": {"Hf": 5.45, "Mg": 7.78, "O": 61.09, "Sr": 8.95, "Ti": 16.73}, "method": "The learned potential PET-MAD-S 1.6 cooled 6 melts of about 101 atoms (starting temperature 3200 to 3700 K) at 70 to 82 K/ps, with its pressure corrected to DFT's, to 45% of their starting temperature, and then to 300 K in a few ps. r²SCAN+rVV10 then relaxed each glass's atoms and volume at 0 K. Springs kept the hot anions from pairing. So fast a quench leaves more disorder than a real glass has, and the composition may really crystallise or unmix. VASP then calculated the cells in r²SCAN+rVV10 at one k-point, without spin. A cell counts as relaxed if no force is over 0.15 eV/Å. A learned potential proposes how the ions follow a strain or a field, and directions in which it slides are pinned. That can leave one cell's modulus a fifth too high. The moduli are Voigt's averages, an upper bound. Neighbours are counted within 1.32 times the cation's usual distance to its three nearest anions, and their means are over the cations. The mean bond length averages each kind of bond's median. The formation energy is from the elements' crystals and molecules, whose runs had their own cutoff and k-meshes, with no correction. The electrons' responses are plain r²SCAN's. The spectrum is of independent electrons on a finer mesh, with the empty bands raised by HSE06's shift. Tauc's line is fitted where α is 30,000 to 200,000 per cm, and no gap is given where it ends well below the cells' lowest transitions. The index is at 633 nm, from ε∞ in a finite field, with that spectrum's dispersion.", "check_against_measurements": {"summary": "Against measurements on dense films and bulk glasses of oxides and oxynitrides, this method's mean error, and its root-mean-square error in a change, were: density 1% low and 5% (45 cases); Young's modulus 18% low and 21% (29 cases); index 1% high and 3% (34 cases); dielectric constant κ 3% low and 37% (76 cases); Tauc gap 13% low and 23% (31 cases, and 1 with no value). Over amorphous materials of all sorts, they were 1% high and 2% for 50 bond lengths, and 1% high and 13% for 53 coordination numbers. No formation energy or thermal conductivity was compared.", "properties": {"density": {"bar": "met", "least_change_taken_as_resolved": "12%"}, "Young's modulus": {"bar": "missed, with an error in a change of 21% (23% among films), against a bar of 11% and 64% for predicting no change", "least_change_taken_as_resolved": "26%"}, "refractive index": {"bar": "missed, with an error in a change of 4.1% among films, against a bar of 3.5% and 19% for predicting no change", "least_change_taken_as_resolved": "7%"}, "dielectric constant κ": {"bar": "missed, with an error in a change of 37% (45% among films), against a bar of 15% and 90% for predicting no change", "least_change_taken_as_resolved": "57%"}, "Tauc gap": {"bar": "missed, with an error in a change of 23%, against a bar of 9% and 39% for predicting no change", "least_change_taken_as_resolved": "26%"}, "mean bond length": {"bar": "missed, with an error in a change of 2.7% among films, against a bar of 2% and 22% for predicting no change", "least_change_taken_as_resolved": "4%"}, "mean coordination number": {"bar": "missed, with an error in a change of 13% (15% among films), against a bar of 10% and 69% for predicting no change", "least_change_taken_as_resolved": "17%"}}}, "density_g_per_cm3": {"mean": 4.773, "standard_error": 0.041, "cells": 6}, "youngs_modulus_gpa": {"mean": 96.554, "standard_error": 4.782, "cells": 6}, "refractive_index": {"mean": 2.01, "standard_error": 0.003, "cells": 4}, "static_dielectric_constant": {"mean": 16.513, "standard_error": 0.402, "cells": 4}, "tauc_gap_ev": {"mean": 4.628, "standard_error": 0.024, "cells": 4}, "mean_coordination": {"mean": 5.843, "standard_error": 0.058, "cells": 6}, "mean_bond_length_angstrom": {"mean": 2.162, "standard_error": 0.005, "cells": 6}, "formation_energy_ev_per_atom": {"mean": -3.359, "standard_error": 0.007, "cells": 6}, "reuss_lower_bound_on_youngs_modulus_gpa": 85.427, "neighbours": {"Hf": {"O": {"number": 6.152, "median_distance_angstrom": 2.088}}, "Mg": {"O": {"number": 5.213, "median_distance_angstrom": 2.046}}, "O": {"Hf": {"number": 0.55, "median_distance_angstrom": 2.088}, "Mg": {"number": 0.664, "median_distance_angstrom": 2.046}, "Sr": {"number": 1.103, "median_distance_angstrom": 2.6}, "Ti": {"number": 1.404, "median_distance_angstrom": 1.903}}, "Sr": {"O": {"number": 7.537, "median_distance_angstrom": 2.6}}, "Ti": {"O": {"number": 5.129, "median_distance_angstrom": 1.903}}}, "spectrum": {"note": "Near and below the gap it includes the defect states that so fast a quench leaves.", "photon_energy_ev": [3.6, 4.1, 4.6, 5.1, 5.6, 6.1, 6.6, 7.1, 7.6], "epsilon_2": [0.0, 0.0, 0.043, 0.498, 1.909, 3.274, 3.933, 4.017, 4.254]}, "notes_on_the_results": {"remarks": ["HSE06's highest filled and lowest empty levels at Γ, which may be a defect's, lie 4.60, 4.18, 4.39, 4.42 eV apart in the cells. It puts the six levels on each side of the gap 1.24 eV further apart, on average, than r²SCAN does.", "Tauc's line is fitted to the cells' mean r²SCAN spectrum of independent electrons, raised by that much, where α is 30,000 to 200,000 cm⁻¹. α first reaches 10,000 cm⁻¹ at 4.80 eV and 100,000 cm⁻¹ at 5.30 eV.", "The cells' own indices are 2.020, 2.009, 2.005, 2.007, and those cells' mean density is 4.756 g/cm³."]}, "run_times": ["melt and quench on the learned potential PET-MAD-S 1.6 (with VASP's single points, to correct its pressure), 6 runs (98 to 103 atoms): 4,905 to 8,143 s each on 4 vCPUs (AMD EPYC).", "r²SCAN+rVV10 relaxation in VASP, 6 runs (98 to 103 atoms): 570 to 2,760 s each on 16 vCPUs (AMD EPYC).", "r²SCAN response to a field in VASP, 4 runs (98 to 103 atoms): 1,419 to 2,105 s each on 16 vCPUs (AMD EPYC, Intel Xeon).", "r²SCAN+rVV10 force constants in VASP, 4 runs (98 to 103 atoms): 874 to 2,634 s each on 16 vCPUs (AMD EPYC).", "r²SCAN+rVV10 elastic constants in VASP, 6 runs (98 to 103 atoms): 998 to 1,639 s each on 16 vCPUs (AMD EPYC, Intel Xeon).", "HSE06 levels in VASP, 4 runs (98 to 103 atoms): 266 to 396 s each on 16 vCPUs (AMD EPYC).", "r²SCAN optical spectrum in VASP, 4 runs (98 to 103 atoms): 779 to 987 s each on 16 vCPUs (AMD EPYC)."]}